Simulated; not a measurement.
{"subject": "Diffusion of one Co adatom on Mo(110) with Sn in a quarter of its top layer", "series": ["Adatoms on Mo(110) with Sn in a quarter of its top layer, in which the adatom changes", "Co adatoms on Mo(110), with a solute in a quarter of its top layer, in which the solute changes"], "substrate": "The cell has Mo₆₀Sn₄ and one adatom, in 10.89 × 10.89 Å at 109°, and is 22.2 Å high. It was cut from the bcc crystal (a = 3.143 Å in r²SCAN+rVV10), with close-packed rows along x, and its lowest 32 atoms are held. The added element's arrangement is a chosen model, p(2×2), and wasn't compared with others, such as mixed, clustered or misfitted ones. The clean slab was relaxed in each semilocal method, also from one random shake, which found nothing lower by over 0.02 eV. No other reconstruction was tried, whatever the real face does.", "method": {"r²SCAN+rVV10": "Plane-wave PAW in the DFT code, with a cutoff of 510 eV (the middle of a smooth one), 3 × 3 k-points centred on Γ, Gaussian smearing of 0.15 eV extrapolated to zero, and a dipole correction. Spin is collinear, with a free moment. Each site and saddle is converged to 0.03 eV/Å on DFT's own forces, and each saddle's DFT curvature along its path is negative or nearly zero, unless a doubt says otherwise. Forces had an SCF tolerance of 1e-6 eV an atom, which is looser than the default. Each energy had the default, and the program's search for lower electronic states.", "PBEsol": "Converged in the same way at its own lattice constant (-0.4%), with a cutoff of 420 eV. Its points began at r²SCAN+rVV10's, and it had no search of its own for other sites or paths.", "RPBE": "Converged in the same way at its own lattice constant (+1.0%), with a cutoff of 420 eV. Its points began at r²SCAN+rVV10's, and it had no search of its own for other sites or paths.", "search": "The learned potential PET-OMat-S v1.0.0, corrected to this case's 23 r²SCAN+rVV10 points, proposed the structures. From 14 unlike places it found 2 sites and traced 4 paths between sites, and 3 exchanges with one surface atom, of which DFT followed the lowest if it came within about 0.6 eV of the hops. Every energy here is DFT's, but which sites a saddle joins, and the stability of each point in other directions, rest on that corrected potential. An exchange that DFT didn't follow can still end far below the adatom's lowest site.", "left_out": "The energies have no zero-point or thermal part, and no spin–orbit coupling. The cell is neutral, and the surface has no defects but those named."}, "known_errors": ["No measurement on a strained, capped, alloyed or partly covered metal was compared. Against 87 measured barriers on flat faces, mostly of metals, r²SCAN+rVV10's median error is 26% (0.08 eV), more often too high than too low, which misses our mark of 20%. Between cases that share an adatom or a substrate and differ by over 0.1 eV, it has the right order in 169 of 186 pairs, with a mean error of 47% of the mean difference. The measurements have errors too, and those of different laboratories sometimes differ severalfold. On the 67 that all three have, the median errors are 25% in r²SCAN+rVV10, 26% in PBEsol and 19% in RPBE.", "Against 26 measured adsorption energies of metal atoms, nearly all on metals, r²SCAN+rVV10's median error is 26% (0.53 eV; always guessing the measured median gives 15%), and it binds too strongly in 21. That misses our mark of 10%.", "A harder search from other starts, begun on another potential, was made for 24 random cases of this sort. It changed none of 31 barriers by over 0.03 eV, and 2 more had a value in only one of the searches. Rearranged structures are only met by chance, and it met one over 0.1 eV below the usual search's lowest in 1 of those cases. In one its lowest site was 1.6 eV (20%) higher.", "In 15 random cases on flat metals, two more layers with a finer k-mesh and more vacuum changed barriers by a mean of 0.01 eV (2% of their mean size) and at most 0.03 eV, and adsorption energies by a mean of 0.04 eV (1% or less of their mean size) and at most 0.14 eV. In 1 case the larger cell gave no barrier. In one more the two cells' lowest sites were unlike structures, 2.8 eV apart.", "In 11 random cases on flat metals, a wider cell changed barriers by a mean of 0.01 eV (3% of their mean size) and at most 0.07 eV, and adsorption energies by a mean of 0.04 eV (1% of their mean size) and at most 0.11 eV. In one more the two cells' lowest sites were unlike structures, 1.1 eV apart."], "meanings": "An adsorption energy is from the clean slab and the free atom, and is negative where the atom binds. A barrier for hopping is the highest saddle on the lowest route that was found from the adatom's lowest site to a copy of it, less that site's energy. A structure counts as rearranged, and not as a site, if an atom of the slab has left its place, or if the adatom lies over 2 Å below where it would touch the slab from above (by covalent radii).", "energies_eV": {"barrier for hopping, in the easiest direction": {"r²SCAN+rVV10": 0.892, "PBEsol": 1.099, "RPBE": 0.974}, "adsorption energy": {"r²SCAN+rVV10": -3.764, "PBEsol": -4.695, "RPBE": -3.442}}, "agreement_between_methods": ["The barrier for hopping spans 0.207 eV among these 3 methods, or 21% of their mean size.", "The adsorption energy spans 1.253 eV among these 3 methods, or 32% of their mean size.", "They agree on the sign of each energy that more than one of them gives."], "rates_per_second": {"about": "At 25, 100, 250 and 400 °C, for crossing one copy of that saddle from the site that its barrier counts from, by transition-state theory with no tunnelling or recrossing. Every method takes r²SCAN+rVV10's prefactors, which treat the adatom alone, on a held slab, as a quantum harmonic oscillator. The prefactors haven't been checked against measurements, and an error of 0.1 eV in a barrier changes a rate 49-fold at 25 °C and 5.6-fold at 400 °C.", "hopping, in the easiest direction": {"prefactor": "3.0e12, 2.9e12, 2.9e12, 2.9e12 (from vibrations of 2.7, 3.6 and 5.1 THz at the site, and 3.3 and 5.2 THz across the saddle)", "r²SCAN+rVV10": "2.5e-3, 2.6e0, 7.5e3, 6.2e5", "PBEsol": "7.8e-7, 4.2e-3, 7.6e1, 1.7e4", "RPBE": "1.0e-4, 2.1e-1, 1.2e3, 1.5e5", "fastest_over_slowest": "3.2e3, 6.2e2, 99, 35"}}, "routes_in_r²SCAN+rVV10": {"barrier for hopping, in the easiest direction": "Routes of this height span the whole plane. On the corrected potential one of them has 2 moves, of 2.2 and 3.2 Å, and advances by (-1.8, 5.1) Å."}, "sites_and_saddles_in_r²SCAN+rVV10": {"lowest site": {"place": "0.4 Å from a long bridge (the lattice's own site)", "nearest_neighbours_A": "1 Mo at 2.47, 1 Mo at 2.48, 1 Mo at 2.59", "height_over_the_clean_slab's_outermost_atom_A": 1.22, "most_displaced_atom_of_the_slab": "Mo, by 0.10 Å", "adatom's_Bader_charge_e": -0.16, "adatom's_Hirshfeld_moment_muB": 2.03, "cell's_moment_muB": 2.15, "change_in_the_work_function_eV": -0.25, "atoms_around_the_adatom_A": "Co 0.00 0.00 0.00; Mo -1.27 -1.15 -1.79; Mo 0.66 1.58 -1.79; Mo 1.55 -1.10 -1.76; Sn -2.09 1.48 -1.24; Sn -0.28 -3.68 -1.20; Sn 3.37 1.49 -1.20; Mo -0.34 0.24 -3.90"}, "saddle of the hop": {"energy_over_the_lowest_site_eV": 0.892, "place": "0.6 Å from a short bridge", "nearest_neighbours_A": "1 Mo at 2.33, 1 Sn at 2.61", "height_over_the_clean_slab's_outermost_atom_A": 1.62, "most_displaced_atom_of_the_slab": "Sn, by 0.10 Å", "adatom's_Bader_charge_e": -0.01, "adatom's_Hirshfeld_moment_muB": 2.07, "cell's_moment_muB": 1.99, "change_in_the_work_function_eV": -0.34, "adatom's_rough_share_of_the_motion_along_the_path": 0.96, "atoms_around_the_adatom_A": "Co 0.00 0.00 0.00; Mo 0.29 -0.72 -2.20; Sn -0.63 1.93 -1.65; Mo -2.42 -0.73 -2.17; Mo 2.09 1.80 -2.19; Mo 3.01 -0.74 -2.18; Sn 1.19 -3.26 -1.62"}, "other site 1": {"energy_over_the_lowest_site_eV": 0.427, "place": "0.3 Å from a long bridge (the lattice's own site)", "nearest_neighbours_A": "1 Mo at 2.36, 1 Sn at 2.57, 2 Mo at 2.72", "height_over_the_clean_slab's_outermost_atom_A": 1.25, "most_displaced_atom_of_the_slab": "Sn, by 0.38 Å", "adatom's_Bader_charge_e": -0.16, "adatom's_Hirshfeld_moment_muB": 1.91, "cell's_moment_muB": 2.02, "change_in_the_work_function_eV": -0.22, "atoms_around_the_adatom_A": "Co 0.00 0.00 0.00; Mo -0.86 -1.22 -1.83; Sn 1.30 1.84 -1.23; Mo -1.48 1.45 -1.75; Mo 1.86 -0.91 -1.76; Mo 0.16 0.22 -3.96; Mo -3.53 -1.12 -1.83; Mo 0.12 -3.70 -1.83"}}, "clean_surface": {"work_function_eV": {"r²SCAN+rVV10": 4.55, "PBEsol": 4.52, "RPBE": 4.26}, "top_layer's_d_band_centre_from_the_Fermi_level_eV": {"r²SCAN+rVV10": {"Mo": -0.2}}}, "free_atom": {"moment_muB": {"r²SCAN+rVV10": 3.0, "PBEsol": 3.0, "RPBE": 3.0}}, "run_times": ["r²SCAN+rVV10 relaxation of a bulk metal in the DFT code (1 atoms): 9 s on 8 vCPUs (AMD EPYC).", "r²SCAN+rVV10 relaxation of a clean slab (64 atoms): 416 s on 16 vCPUs (AMD EPYC).", "search for sites and paths on the learned potential PET-OMat-S v1.0.0 (65 atoms): 243 s on 8 vCPUs (AMD EPYC).", "r²SCAN+rVV10 single points that steer the search in the DFT code, 6 runs (65 atoms): 390 to 731 s each on 16 vCPUs (AMD EPYC, AMD EPYC 9755, Intel Xeon).", "search for sites and paths on the learned potential PET-OMat-S v1.0.0, corrected to the DFT points so far, 2 runs (65 atoms): 157 to 277 s each on 8 vCPUs (AMD EPYC).", "r²SCAN+rVV10 points that settle a minimum, and its search for lower states, in the DFT code, 2 runs (65 atoms): 1,457 to 2,115 s each on 16 vCPUs (Intel Xeon, Intel Xeon 6975P-C).", "r²SCAN+rVV10 points that settle a saddle, and its search for lower states, in the DFT code (65 atoms): 2,238 s on 16 vCPUs (Intel Xeon).", "r²SCAN+rVV10 single point of a clean slab, with the search for lower states, in the DFT code (64 atoms): 569 s on 16 vCPUs (Intel Xeon).", "r²SCAN+rVV10 states of a free atom in the DFT code (1 atoms): 152 s on 8 vCPUs (AMD EPYC).", "r²SCAN+rVV10 single points for the adatom's vibrations in the DFT code, 2 runs (65 atoms): 1,332 to 3,592 s each on 16 vCPUs (Intel Xeon).", "PBEsol relaxation of a bulk metal in the DFT code (1 atoms): 7 s on 8 vCPUs (AMD EPYC).", "PBEsol relaxation of a clean slab, 2 runs (64 atoms): 19 to 204 s each on 16 vCPUs (AMD EPYC).", "PBEsol single point of a clean slab, with the search for lower states, in the DFT code (64 atoms): 169 s on 16 vCPUs (AMD EPYC).", "PBEsol states of a free atom in the DFT code (1 atoms): 26 s on 8 vCPUs (AMD EPYC).", "PBEsol points that settle a minimum, and its search for lower states, in the DFT code (65 atoms): 470 s on 16 vCPUs (Intel Xeon).", "PBEsol points that settle a saddle, and its search for lower states, in the DFT code (65 atoms): 347 s on 16 vCPUs (AMD EPYC).", "RPBE relaxation of a bulk metal in the DFT code (1 atoms): 7 s on 8 vCPUs (AMD EPYC).", "RPBE relaxation of a clean slab, 2 runs (64 atoms): 21 to 219 s each on 16 vCPUs (AMD EPYC).", "RPBE single point of a clean slab, with the search for lower states, in the DFT code (64 atoms): 184 s on 16 vCPUs (AMD EPYC).", "RPBE states of a free atom in the DFT code (1 atoms): 30 s on 8 vCPUs (AMD EPYC).", "RPBE points that settle a minimum, and its search for lower states, in the DFT code (65 atoms): 397 s on 16 vCPUs (AMD EPYC).", "RPBE points that settle a saddle, and its search for lower states, in the DFT code (65 atoms): 834 s on 16 vCPUs (AMD EPYC 9755)."]}